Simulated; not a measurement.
{"formula": "IrP2", "space_group": "P2_1/c", "property": "Seebeck coefficient against doping and temperature", "of": {"carriers": "electrons"}, "method": {"name": "Boltzmann equation at a constant relaxation time, on HSE06's bands with spin–orbit coupling, as our own script fitted them to its levels and r²SCAN's", "program": "The DFT code and BoltzTraP2 26.3.1", "known_error": "In our tests on 16 doped crystals with gaps under 1 eV in r²SCAN, it missed 66 measured coefficients by 20 μV/K in the median, and nine in ten by under 70."}, "notes": ["BoltzTraP2 interpolated the bands from 486 k-points that symmetry leaves distinct, and misses further points near the edges by about 1 meV.", "Each mass is that of one parabolic band with as many electrons and the same conductivity or Seebeck coefficient.", "The values without an axis are for grains of all orientations side by side. In so low a symmetry the axes are the conductivity's principal ones, which are found anew at each doping and temperature.", "While one sign of carrier conducts, the coefficient depends on how the relaxation time changes with energy, and not on its length. The second set of values has scattering in proportion to the density of states, which in doped crystals missed measurements by more, nearly always falling short, and sometimes had the wrong sign.", "Doping only moves the Fermi level in the static crystal's bands, which is crude at 10²¹ per cm³. Phonon drag and polarons are left out, and whether the crystal can be so doped or so heated isn't calculated."], "caution": "Some of these results are doubtful; see the notes after them.", "values": {"net_doping_per_cm3": [1e+18, 1e+19, 1e+20, 1e+21], "seebeck_coefficient_microvolt_per_K": {"300 K": [-482, -287, -117, -33], "600 K": [-576, -379, -192, -67], "900 K": [-615, -438, -246, -101]}, "seebeck_coefficient_with_scattering_by_density_of_states_microvolt_per_K": {"300 K": [-429, -236, -78, -8], "600 K": [-519, -323, -140, -19], "900 K": [-555, -374, -183, -36]}, "seebeck_coefficient_by_axis_microvolt_per_K": {"best conducting": {"300 K": [-480, -286, -116, -34], "600 K": [-575, -378, -192, -69], "900 K": [-628, -438, -247, -104]}, "second": {"300 K": [-484, -288, -118, -30], "600 K": [-577, -380, -192, -64], "900 K": [-600, -437, -246, -98]}, "third": {"300 K": [-484, -289, -119, -34], "600 K": [-578, -381, -194, -68], "900 K": [-604, -438, -247, -97]}}, "conductivity_over_relaxation_time_1e18_per_ohm_m_s": {"300 K": [0.032, 0.32, 3.0, 23], "600 K": [0.029, 0.29, 2.8, 22], "900 K": [0.028, 0.27, 2.6, 22]}, "conductivity_over_relaxation_time_by_axis_1e18_per_ohm_m_s": {"best conducting": {"300 K": [0.051, 0.51, 4.8, 37], "600 K": [0.047, 0.47, 4.5, 36], "900 K": [0.043, 0.43, 4.2, 35]}, "second": {"300 K": [0.023, 0.23, 2.2, 16], "600 K": [0.021, 0.21, 2.1, 16], "900 K": [0.02, 0.2, 1.9, 15]}, "third": {"300 K": [0.021, 0.21, 2.0, 16], "600 K": [0.02, 0.2, 1.9, 16], "900 K": [0.019, 0.18, 1.8, 15]}}, "undoped_seebeck_coefficient_microvolt_per_K": {"600 K": 420, "900 K": 322}, "undoped_seebeck_coefficient_with_scattering_by_density_of_states_microvolt_per_K": {"600 K": 428, "900 K": 220}, "undoped_seebeck_coefficient_by_axis_microvolt_per_K": {"best conducting": {"600 K": 693, "900 K": 449}, "second": {"600 K": 676, "900 K": 494}, "third": {"600 K": -368, "900 K": -60}}, "undoped_conductivity_over_relaxation_time_1e18_per_ohm_m_s": {"600 K": 7.1e-05, "900 K": 0.0062}, "undoped_conductivity_over_relaxation_time_by_axis_1e18_per_ohm_m_s": {"best conducting": {"600 K": 8.7e-05, "900 K": 0.0073}, "second": {"600 K": 7.3e-05, "900 K": 0.0061}, "third": {"600 K": 5.4e-05, "900 K": 0.0051}}, "undoped_carriers_of_each_sign_per_cm3": {"600 K": 800000000000000.0, "900 K": 7.5e+16}, "fermi_level_above_the_conduction_band_bottom_eV": {"300 K": [-0.08, -0.02, 0.07, 0.33], "600 K": [-0.22, -0.1, 0.04, 0.32], "900 K": [-0.38, -0.2, 0.0, 0.29]}, "conductivity_mass_in_electron_masses": {"300 K": [0.89, 0.89, 0.94, 1.2], "600 K": [0.96, 0.96, 1.0, 1.3], "900 K": [1.0, 1.0, 1.1, 1.3]}, "seebeck_mass_in_electron_masses": {"300 K": [0.92, 0.92, 0.94, 1.1], "600 K": [0.95, 0.95, 0.97, 1.2], "900 K": [1.0, 1.0, 1.0, 1.2]}, "highest_power_factor_over_relaxation_time_1e10_W_per_m_K2_s": {"300 K": 4.1, "600 K": 11, "900 K": 22}, "doping_at_that_power_factor_per_cm3": {"300 K": 8e+19, "600 K": 2e+20, "900 K": 1e+21}, "seebeck_coefficient_at_that_power_factor_microvolt_per_K": {"300 K": -133, "600 K": -132, "900 K": -101}, "gap_of_these_bands_eV": 1.17}, "structure": {"cell": {"a": 5.771, "b": 5.806, "c": 5.87, "beta": 111.32}, "sites": [["Ir", "4e", 0.2278, 0.0011, 0.2085], ["P", "4e", 0.1654, 0.1235, 0.8119], ["P", "4e", 0.3422, 0.6183, 0.1298]], "relaxed_in": "r²SCAN", "starting_structure": "a calculated one from the Materials Project"}, "ground_state": {"method": "r²SCAN", "program": "dft", "energy_above_hull_meV_per_atom": 0, "magnetic_order": "none"}, "notes_on_the_results": {"notes": ["The bands are r²SCAN's, corrected by a fit to HSE06's own levels at 40 k-points. Near the edges the fit misses a point that is left out of it by about 3 meV, on average.", "The bands have a gap of 1.17 eV, against a gap of 0.74 eV in r²SCAN with spin–orbit coupling.", "Within 0.3 eV of their bottom, the conduction bands have minima at Γ (one valley).", "The undoped crystal's own electrons and holes change the coefficient by 10 μV/K or more up to 10¹⁸ per cm³ at 900 K, and the second set's often at heavier doping and lower temperature too. Those values hang on the gap, and on giving electrons and holes the same relaxation time.", "The undoped values hang on the gap, and the coefficient above all on the assumption that electrons and holes have the same relaxation time. At 600 and 900 K they hold only for a perfect crystal, since a real one's defects can outnumber so few carriers. At 600 K the coefficient can be tens of μV/K off, since the sums count no state over 18 kT from the Fermi level. At 300 K the gap is too wide for the sums to give them.", "The highest power factor is sought among the dopings of 10¹⁷ to 10²¹ per cm³ that give the coefficient the carriers' own sign, and leave the Fermi level within 0.5 eV of the gap. At 900 K it is still rising at one of those limits.", "The remaining notes are on the crystal's structure and ground state.", "At its size, the gap in r²SCAN is typically 20 to 40% too narrow, by our tests, and can be under half the real one."]}, "run_times": {"this_property": ["r²SCAN+SOC single point with band energies, 8 runs (12 atoms, 96 k-points): from 12 s (bands at 8 k-points) to 54 s (bands at 130 k-points) on 16 vCPUs (AMD EPYC), summing to 3.4 min.", "Gaussian-process model of a hybrid's correction to the bands, 3 runs: 2 s each on 4 vCPUs (AMD EPYC), summing to 6 s.", "HSE06+SOC single point with band energies, 2 runs (12 atoms, 3×3×3 k-mesh, light settings): 2.2 min (bands at 18 k-points) and 2.6 min (bands at 12 k-points) on 16 vCPUs (AMD EPYC).", "BoltzTraP2, band interpolation and Boltzmann transport (12 atoms, 6 bands, 486 irreducible k-points): 6 s on 4 vCPUs (AMD EPYC).", "BoltzTraP2, band interpolation and search for valleys (12 atoms, 6 bands, 486 irreducible k-points): 5 s on 4 vCPUs (AMD EPYC).", "Together these used 2.2 vCPU-hours."]}}